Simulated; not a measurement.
{"formula": "CoCr3(PO4)6", "space_group": "P1", "property": "relaxed structure and formation energy", "method": {"name": "r²SCAN+U (U = 2.3 eV on Co and 1 eV on Cr)", "program": "dft", "known_error": "On oxides and halides with a U in our tests, it missed measured formation enthalpies by 0.03 eV per atom and volumes by 1% on average. Its competing phases and elements may have used any of our builds. Put on one zero, their energies agreed within 0.13 meV per atom in nine of ten, but about one magnetic run in fifty ended in another state."}, "notes": ["DFT took every step of the relaxation. No distortion of lower symmetry was looked for, except any that an order of spins or orbitals brings, so the crystal may be unstable against one.", "The hull is built from a list of measured and predicted phases of these elements, in the same method. Most of those were relaxed by a learned potential and then loosely by DFT, which in a few left the potential's cell as it was.", "The energies of the metals with a U, and of O₂, F₂ and Cl₂, each have a shift that is fitted to measured formation enthalpies.", "A label such as Cr1 counts that element's sites, in the structure's order.", "The formation energy is relative to Co's fitted energy, Cr's fitted energy, black P (measured enthalpies usually start from red P or else from white P, which lies higher) and O₂'s fitted energy.", "r²SCAN+U can choose the wrong magnetic order, or give one to a crystal that really has none.", "With a U, an order of the d orbitals can distort a crystal far more than it really does."], "caution": "Some of these results are doubtful; see the notes after them.", "structure": {"cell": {"a": 8.197, "b": 8.204, "c": 8.567, "alpha": 90.14, "beta": 118.36, "gamma": 119.88}, "sites": [["Co", "1a", 0, 0, 0], ["Cr", "1a", 0.0093, 0.5026, 0.51], ["Cr", "1a", 0.5593, 0.7746, 0.3453], ["Cr", "1a", 0.5721, 0.279, 0.8618], ["P", "1a", 0.0646, 0.8868, 0.6807], ["P", "1a", 0.0668, 0.667, 0.1789], ["P", "1a", 0.5027, 0.6069, 0.6816], ["P", "1a", 0.5063, 0.3911, 0.1766], ["P", "1a", 0.778, 0.1056, 0.1763], ["P", "1a", 0.7898, 0.1715, 0.6803], ["O", "1a", 0.0135, 0.8193, 0.1534], ["O", "1a", 0.0355, 0.8702, 0.8441], ["O", "1a", 0.1079, 0.6365, 0.3691], ["O", "1a", 0.1236, 0.738, 0.6648], ["O", "1a", 0.2578, 0.0908, 0.7107], ["O", "1a", 0.2755, 0.5256, 0.6616], ["O", "1a", 0.2867, 0.7397, 0.1901], ["O", "1a", 0.3297, 0.1908, 0.1617], ["O", "1a", 0.4546, 0.5449, 0.1992], ["O", "1a", 0.473, 0.6314, 0.4953], ["O", "1a", 0.5288, 0.4071, 0.0098], ["O", "1a", 0.56, 0.4537, 0.7208], ["O", "1a", 0.596, 0.1256, 0.0206], ["O", "1a", 0.6181, 0.1513, 0.7197], ["O", "1a", 0.652, 0.9031, 0.1965], ["O", "1a", 0.655, 0.005, 0.4973], ["O", "1a", 0.6677, 0.8015, 0.8374], ["O", "1a", 0.7327, 0.4651, 0.3564], ["O", "1a", 0.8523, 0.8313, 0.4969], ["O", "1a", 0.8892, 0.4675, 0.0243], ["O", "1a", 0.9021, 0.3726, 0.6494], ["O", "1a", 0.9031, 0.2626, 0.3604], ["O", "1a", 0.9503, 0.1289, 0.1382], ["O", "1a", 0.9804, 0.1681, 0.8363]], "relaxed_in": "r²SCAN+U (U = 2.3 eV on Co and 1 eV on Cr)", "before_relaxation": {"source": "a calculated one from the Alexandria database", "space_group": "R3", "cell": {"a": 8.587, "c": 21.687}, "sites": [["Co", "3a", 0, 0, 0], ["Cr", "3a", 0, 0, 0.2171], ["Cr", "3a", 0, 0, 0.5004], ["Cr", "3a", 0, 0, 0.7166], ["P", "9b", 0.0005, 0.715, 0.1092], ["P", "9b", 0.0511, 0.3818, 0.2752], ["O", "9b", 0.0173, 0.195, 0.5496], ["O", "9b", 0.0202, 0.1893, 0.2711], ["O", "9b", 0.0286, 0.8293, 0.0516], ["O", "9b", 0.0322, 0.8366, 0.7703], ["O", "9b", 0.1552, 0.685, 0.8346], ["O", "9b", 0.162, 0.6833, 0.1134], ["O", "9b", 0.1637, 0.4663, 0.3334], ["O", "9b", 0.1671, 0.469, 0.6143]]}}, "values": {"formation_energy_eV_per_atom": -2.039, "energy_above_hull_meV_per_atom": 108, "band_gap_eV": 0.0, "states_at_fermi_level_per_eV_per_atom": 0.24, "unenhanced_sommerfeld_coefficient_mJ_per_K2_per_mol_of_atoms": 0.56, "density_g_per_cm3": 3.12, "volume_Å3_per_atom": 12.28, "magnetic_order": "ferromagnetic", "kind_of_order_is_decided_in_this_method": false, "net_moment_μB_per_formula_unit": 7.0, "dimensions_of_bonding": 3, "is_polar": true, "nearest_neighbours_Å": {"P–O": 1.5, "Cr–O": 1.79, "Co–O": 1.89}, "neighbours": {"Co": "6 O at 1.89 to 1.99 Å [CoO₆ octahedron]", "Cr1 and Cr2": "6 O at 1.79 to 1.90 Å [CrO₆ octahedron, angles 87 to 95°]", "Cr3": "6 O at 1.86 to 1.91 Å [CrO₆ octahedron, angles 87 to 94°]", "P1, P2, P3, P4, P5 and P6": "4 O at 1.50 to 1.55 Å", "O1, O2, O8, O17, O23 and O24": "1 P at 1.50 to 1.52 Å and 1 Co at 1.89 to 1.99 Å (P–O–Co 135 to 144°)", "O3, O4, O5, O6, O7, O9, O10, O11, O12, O13, O14, O15, O16, O18, O19, O20, O21 and O22": "1 P at 1.52 to 1.55 Å and 1 Cr at 1.79 to 1.91 Å (P–O–Cr 138 to 158°)"}, "lowest_mixture_of_other_formulas": [{"formula": "Cr2P4O13", "space_group": "P2_1/c", "share_of_atoms": 0.559, "formation_energy_eV_per_atom": -2.445, "structure_is_from": "the Materials Project"}, {"formula": "CrPO4", "space_group": "Imma", "share_of_atoms": 0.176, "formation_energy_eV_per_atom": -2.47, "structure_is_from": "the Materials Project"}, {"formula": "Co2P2O7", "space_group": "P2_1/c", "share_of_atoms": 0.162, "formation_energy_eV_per_atom": -2.133, "structure_is_from": "the Materials Project"}, {"formula": "O2", "share_of_atoms": 0.103}], "energy_above_that_mixture_meV_per_atom": 108}, "notes_on_the_results": {"notes": ["The states at the Fermi level are averaged over about 0.1 eV. Its bands overlap so little that this average may be what gives it most of them, so they and the Sommerfeld coefficient are only rough.", "The crystal's relaxation began in space group R3 with 34 atoms in the primitive cell, and didn't keep that symmetry.", "Through its 6 O, Co shares corners with 6 P. Through its 6 O, each Cr shares corners with 6 P. Through its 4 O, each P shares corners with 1 Co and 3 Cr.", "No other structure of this formula was found to lie lower.", "Occupations of the d shells' natural orbitals, out of 1 for each spin, with U = 2.3 eV on Co and 1 eV on Cr: Co, majority 1.00 × 2, 0.99, 0.97, 0.96 and minority 1.00, 0.34, 0.21, 0.16, 0.13; Cr2, majority 0.93, 0.61, 0.57, 0.40, 0.36 and minority 0.33, 0.32, 0.22 × 2, 0.17; Cr1, majority 0.81, 0.68, 0.66, 0.39, 0.38 and minority 0.33, 0.32, 0.20 × 2, 0.18; Cr3, majority 0.93, 0.86, 0.50, 0.37, 0.36 and minority 0.31, 0.30, 0.18, 0.15, 0.14.", "The electrons with a U may settle in several states, and this is the lowest that a search found in this cell. The orbitals with a U have less symmetry than the starting structure, and the atoms were free to follow.", "Any gap is under 0.05 eV, as the valence and conduction bands touch or nearly do.", "The crystal comes out as a metal with its U, which suits insulators: a U favours moments, and an order of charges or orbitals that would open a gap can be missed."]}, "run_times": {"relaxation_and_ground_state": ["The learned potential PET-OMat, first guess at the structure, which DFT may not use (34 atoms): 19 s on 4 vCPUs (AMD EPYC).", "r²SCAN+U single point, 147 runs: from 13 s (34 atoms, 3×3×3 k-mesh, spin-polarised) to 7.2 min (68 atoms, 108 k-points, spin-polarised) on 16 vCPUs (AMD EPYC), summing to 2.5 h.", "r²SCAN+U search for the lowest filling of the orbitals, 8 runs (34 atoms, spin-polarised, light settings): from 1.8 min to 14 min (both of those: 8 k-points) on 4 vCPUs (AMD EPYC), summing to 70 min.", "r²SCAN+U relaxation, 22 runs: from 2.8 min (34 atoms, 48 k-points, spin-polarised, 11 steps) to 12 min (68 atoms, 60 k-points, spin-polarised, 9 steps) on 16 vCPUs (AMD EPYC), summing to 2.7 h.", "r²SCAN+U single point (34 atoms, 3×3×3 k-mesh, spin-polarised): 6.6 min on 16 vCPUs (AMD EPYC).", "r²SCAN+U single point with band energies, 4 runs (34 atoms, 6×6×6 k-mesh, spin-polarised): from 2.8 min (bands at 30 k-points) to 3.7 min (bands at 263 k-points) on 16 vCPUs (AMD EPYC), summing to 13 min.", "Together these used 93 vCPU-hours."]}}